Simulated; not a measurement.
{"formula": "LaAl12", "space_group": "I4/mmm", "property": "orbital make-up of the electronic states", "method": {"name": "r²SCAN, with Löwdin's projections of the states", "program": "our DFT code", "known_error": "In our tests on 61 crystals, our DFT code and VASP agreed within 0.05 eV on a centre and 1 point on a share nine times in ten, but another choice of orbitals often changes a share by 10 to 60% of itself, and typically moves a centre by 0.1 eV, or by 0.3 for an early metal's d and 0.7 for a metal's p."}, "notes": ["Our DFT code projects the states on free atoms' orbitals, made orthogonal by Löwdin's method, and our own script averages over energy, so counts and shares are approximate.", "A shell's centre is the mean energy of the middle 80% of its filled states, over all its element's atoms, and its marks are the means around their 10% and 90% points. Its count includes its share of the bonds, so a formally empty shell has one too.", "Energies are from the Fermi level, and states are counted down to −12 eV, or −17 for La 5d and Al 3p. A shell may have gaps between its marks, so its centre is a mean and needn't be a level. Weight in a distant band can pull a mark far out, and the centre too.", "Densities of states are of both spins, and are converged to about 5%, except beside narrow peaks and in dips. Those at the Fermi level are averaged over about 0.1 eV, so beside a steep edge they take in its tail.", "The rest of the states lies in shells that aren't named, such as most elements' outer s, or in no orbital, as between the atoms. Most metals' empty p shells aren't projected on, so their neighbours' counts and shares take in part of that weight.", "The d shell of La is wide enough to take in part of the neighbours' states, so its weight in the filled states and at the Fermi level can be too high.", "The f shell of La is empty in the free atom, so its count is mixed in from other states, and its weight in the filled states and at the Fermi level depends much on the projection."], "values": {"filled_shells": {"La 5d": {"electrons_per_atom": 2.4, "centre_eV": -2.68, "lower_mark_eV": -6.4, "upper_mark_eV": -0.4}, "La 4f": {"electrons_per_atom": 0.2, "centre_eV": -1.18, "lower_mark_eV": -3.6, "upper_mark_eV": -0.2}, "Al 3p": {"electrons_per_atom": 2.0, "centre_eV": -4.19, "lower_mark_eV": -8.6, "upper_mark_eV": -0.8}}, "states_at_the_fermi_level_per_eV_per_atom": 0.41, "mean_states_per_eV_per_atom_in_ranges_from_the_fermi_level": {"−1.5 to 0 eV": 0.4, "−0.3 to 0 eV": 0.41, "0 to 0.3 eV": 0.41, "0 to 1.5 eV": 0.47}, "shares_at_the_fermi_level_percent": {"Al 3p": 57, "La 5d": 13, "La 4f": 3, "the rest": 27}, "states_at_the_fermi_level_per_eV_per_atom_of_its_element": {"La 5d": 0.69, "La 4f": 0.14, "Al 3p": 0.25}}, "structure": {"cell": {"a": 9.257, "c": 5.382}, "sites": [["La", "2a", 0, 0, 0], ["Al", "8f", 0.25, 0.25, 0.25], ["Al", "8i", 0.3566, 0, 0], ["Al", "8j", 0.277, 0.5, 0]], "relaxed_in": "r²SCAN", "starting_structure": "a calculated one from the Alexandria database"}, "ground_state": {"method": "r²SCAN", "program": "our DFT code", "energy_above_hull_meV_per_atom": 23, "magnetic_order": "none"}, "notes_on_the_results": {"notes": ["Within 1.5 eV of the Fermi level the density of states, per eV and atom and averaged over about 0.1 eV, is highest (0.55) at +1.30 eV. Within 1.5 eV of the Fermi level it is lowest (0.31) at the lower end of that range."]}, "run_times": {"this_property": ["Our DFT code, r²SCAN single point with density of states (13 atoms, 8×8×8 k-mesh, 14×14×14 k-mesh for the density of states): 17 s on 16 vCPUs (AMD EPYC)."]}}